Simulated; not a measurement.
{"formula": "BaLa2TiN4", "space_group": "Cmcm", "property": "infrared spectrum", "method": {"name": "r²SCAN, from the harmonic vibrations at Γ and the Born charges", "program": "dft", "known_error": "In our tests of r²SCAN on 200 measured infrared and Raman lines of 41 crystals, half of the frequencies were within 1.6% and nine in ten within 7%, soft ones worst, but no intensity was compared with a measurement."}, "notes": ["By symmetry, the optical modes are 7Ag + 5B1g + 2B2g + 7B3g, seen in Raman spectra alone; 8B1u + 8B2u + 5B3u, seen in infrared spectra alone; and 3Au, seen in neither.", "Only a few kinds of bond are examined in naming a mode's motion, so it may also stretch others.", "The lines are at their harmonic, transverse frequencies, and a negative one is imaginary. Stability away from Γ wasn't calculated. Intensities are areas, averaged over directions and for a mole of the formula as it's written. A relative one has the largest as 100, and is null where symmetry forbids the line. Brackets give the direction of the field that is absorbed. Only the main shares of the kinetic energy are given.", "The remaining notes are on the crystal's structure and ground state.", "The gap in r²SCAN is typically 20 to 30% too narrow, by our tests."], "caution": "Some of these results are doubtful; see the notes after them.", "values": {"infrared_active_lines": 21, "strongest_line_cm-1": null, "as_calculated_for_the_unstable_structure": {"strongest_line_cm-1": 617, "its_intensity_km_per_mol": 2856, "total_intensity_km_per_mol": 13692, "highest_polar_longitudinal_frequency_cm-1": 789, "lines": [{"frequency_cm-1": -57, "symmetry": "B1u (∥ c)", "relative_intensity": 5, "raman_active": false, "kinetic_energy": "N 53%, Ba 35%"}, {"frequency_cm-1": 59, "symmetry": "B1g", "relative_intensity": null, "raman_active": true, "kinetic_energy": "Ba 97%"}, {"frequency_cm-1": 61, "symmetry": "B1u (∥ c)", "relative_intensity": 0, "raman_active": false, "kinetic_energy": "La 92%"}, {"frequency_cm-1": 63, "symmetry": "B2u (∥ b)", "relative_intensity": 0, "raman_active": false, "kinetic_energy": "Ba 39%, La 37%, N 23%"}, {"frequency_cm-1": 68, "symmetry": "Ag", "relative_intensity": null, "raman_active": true, "kinetic_energy": "Ba 81%"}, {"frequency_cm-1": 70, "symmetry": "B3u (∥ a)", "relative_intensity": 0, "raman_active": false, "kinetic_energy": "Ba 73%, La 25%"}, {"frequency_cm-1": 70, "symmetry": "Au", "relative_intensity": null, "raman_active": false, "kinetic_energy": "La 98%"}, {"frequency_cm-1": 76, "symmetry": "B3g", "relative_intensity": null, "raman_active": true, "kinetic_energy": "Ba 86%"}, {"frequency_cm-1": 82, "symmetry": "B1g", "relative_intensity": null, "raman_active": true, "kinetic_energy": "La 86%"}, {"frequency_cm-1": 96, "symmetry": "B2g", "relative_intensity": null, "raman_active": true, "kinetic_energy": "La 100%"}, {"frequency_cm-1": 103, "symmetry": "B2u (∥ b)", "relative_intensity": 10, "raman_active": false, "kinetic_energy": "La 48%, N 31%"}, {"frequency_cm-1": 119, "symmetry": "B3g", "relative_intensity": null, "raman_active": true, "kinetic_energy": "La 78%"}, {"frequency_cm-1": 123, "symmetry": "B1u (∥ c)", "relative_intensity": 2, "raman_active": false, "kinetic_energy": "N 69%, Ba 23%"}, {"frequency_cm-1": 127, "symmetry": "Ag", "relative_intensity": null, "raman_active": true, "kinetic_energy": "La 83%"}, {"frequency_cm-1": 137, "symmetry": "B3u (∥ a)", "relative_intensity": 37, "raman_active": false, "kinetic_energy": "N 44%, Ti 34%, La 21%"}, {"frequency_cm-1": 144, "symmetry": "B2u (∥ b)", "relative_intensity": 36, "raman_active": false, "kinetic_energy": "N 37%, La 28%, Ti 19%"}, {"frequency_cm-1": 151, "symmetry": "B1g", "relative_intensity": null, "raman_active": true, "kinetic_energy": "Ti 43%, N 43%"}, {"frequency_cm-1": 169, "symmetry": "Ag", "relative_intensity": null, "raman_active": true, "kinetic_energy": "N 32%, Ti 31%, La 28%"}, {"frequency_cm-1": 175, "symmetry": "B3g", "relative_intensity": null, "raman_active": true, "kinetic_energy": "La 91%"}, {"frequency_cm-1": 188, "symmetry": "Ag", "relative_intensity": null, "raman_active": true, "kinetic_energy": "La 86%"}, {"frequency_cm-1": 196, "symmetry": "B1u (∥ c)", "relative_intensity": 33, "raman_active": false, "kinetic_energy": "N 72%"}, {"frequency_cm-1": 218, "symmetry": "B2u (∥ b)", "relative_intensity": 0, "raman_active": false, "kinetic_energy": "N 56%, La 27%"}, {"frequency_cm-1": 227, "symmetry": "Au", "relative_intensity": null, "raman_active": false, "kinetic_energy": "N 99%"}, {"frequency_cm-1": 235, "symmetry": "B1u (∥ c)", "relative_intensity": 33, "raman_active": false, "kinetic_energy": "N 46%, Ti 34%, La 20%"}, {"frequency_cm-1": 236, "symmetry": "B3g", "relative_intensity": null, "raman_active": true, "kinetic_energy": "N 97%"}, {"frequency_cm-1": 255, "symmetry": "B3u (∥ a)", "relative_intensity": 57, "raman_active": false, "kinetic_energy": "N 87%"}, {"frequency_cm-1": 274, "symmetry": "B2g", "relative_intensity": null, "raman_active": true, "kinetic_energy": "N 100%"}, {"frequency_cm-1": 283, "symmetry": "B3g", "relative_intensity": null, "raman_active": true, "kinetic_energy": "Ti 59%, N 26%, La 15%"}, {"frequency_cm-1": 295, "symmetry": "Au", "relative_intensity": null, "raman_active": false, "kinetic_energy": "N 100%"}, {"frequency_cm-1": 297, "symmetry": "B1g", "relative_intensity": null, "raman_active": true, "kinetic_energy": "N 83%, Ti 16%"}, {"frequency_cm-1": 308, "symmetry": "B3u (∥ a)", "relative_intensity": 1, "raman_active": false, "kinetic_energy": "N 88%"}, {"frequency_cm-1": 346, "symmetry": "B1u (∥ c)", "relative_intensity": 0, "raman_active": false, "kinetic_energy": "N 91%"}, {"frequency_cm-1": 376, "symmetry": "B2u (∥ b)", "relative_intensity": 39, "raman_active": false, "kinetic_energy": "N 83%"}, {"frequency_cm-1": 386, "symmetry": "B3g", "relative_intensity": null, "raman_active": true, "kinetic_energy": "N 95%"}, {"frequency_cm-1": 399, "symmetry": "Ag", "relative_intensity": null, "raman_active": true, "kinetic_energy": "N 95%"}, {"frequency_cm-1": 433, "symmetry": "B3u (∥ a)", "relative_intensity": 76, "raman_active": false, "kinetic_energy": "N 69%, Ti 31%", "motion": "stretches Ti–N"}, {"frequency_cm-1": 434, "symmetry": "B1g", "relative_intensity": null, "raman_active": true, "kinetic_energy": "N 68%, Ti 32%", "motion": "stretches Ti–N"}, {"frequency_cm-1": 439, "symmetry": "B2u (∥ b)", "relative_intensity": 21, "raman_active": false, "kinetic_energy": "N 94%"}, {"frequency_cm-1": 465, "symmetry": "Ag", "relative_intensity": null, "raman_active": true, "kinetic_energy": "N 66%, Ti 32%"}, {"frequency_cm-1": 467, "symmetry": "B2u (∥ b)", "relative_intensity": 5, "raman_active": false, "kinetic_energy": "N 74%, Ti 25%"}, {"frequency_cm-1": 492, "symmetry": "B1u (∥ c)", "relative_intensity": 2, "raman_active": false, "kinetic_energy": "N 86%"}, {"frequency_cm-1": 617, "symmetry": "B1u (∥ c)", "relative_intensity": 100, "raman_active": false, "kinetic_energy": "N 69%, Ti 30%", "motion": "stretches Ti–N"}, {"frequency_cm-1": 729, "symmetry": "B3g", "relative_intensity": null, "raman_active": true, "kinetic_energy": "N 74%, Ti 26%", "motion": "stretches Ti–N"}, {"frequency_cm-1": 738, "symmetry": "Ag", "relative_intensity": null, "raman_active": true, "kinetic_energy": "N 89%", "motion": "stretches Ti–N"}, {"frequency_cm-1": 764, "symmetry": "B2u (∥ b)", "relative_intensity": 19, "raman_active": false, "kinetic_energy": "N 90%", "motion": "stretches Ti–N"}]}}, "structure": {"cell": {"a": 3.668, "b": 12.77, "c": 12.498}, "sites": [["Ba", "4c", 0, 0.1021, 0.25], ["La", "8f", 0, 0.3705, 0.0391], ["Ti", "4c", 0, 0.8266, 0.25], ["N", "4a", 0, 0, 0], ["N", "4c", 0, 0.3981, 0.25], ["N", "8f", 0, 0.2582, 0.6278]], "relaxed_in": "r²SCAN", "starting_structure": "a calculated one from the Alexandria database"}, "ground_state": {"method": "r²SCAN", "program": "dft", "energy_above_hull_meV_per_atom": 35, "magnetic_order": "none"}, "notes_on_the_results": {"notes": ["No line or strength counts as a value, since the structure is unstable.", "The Born charges, as means over directions and each element's atoms, are 2.43 for Ba, 4.21 for La, 3.55 for Ti and −3.60 for N. A line's dipole needn't follow from the mean Born charges, since their principal values run from 1.98 to 2.99 for Ba, from 2.20 to 4.35 for Ti and from −5.12 to −2.34 for N.", "An imaginary frequency means that in r²SCAN the crystal would distort along that vibration. Moving the atoms along the vibration at 57i cm⁻¹ would lower the space group to Cmc2_1."]}, "run_times": {"this_property": ["r²SCAN DFPT Γ-point phonons, permittivity and Born charges with their ground state (16 atoms, 80 k-points, further k-points of its own for the field's response): 71 s on 16 vCPUs (AMD EPYC)."]}}